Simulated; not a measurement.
{"formula": "HfZrIr2As2", "space_group": "Pm", "property": "relaxed structure and formation energy", "method": {"name": "r²SCAN", "program": "dft", "known_error": "On compounds other than oxides and halides in our tests, it missed measured formation enthalpies by 0.06 eV per atom and volumes by 1.6% on average. Its competing phases and elements may have used any of our builds. Put on one zero, their energies agreed within 0.13 meV per atom in nine of ten, but about one magnetic run in fifty ended in another state."}, "notes": ["A learned potential took the relaxation's first steps, and DFT finished it. No distortion of lower symmetry was looked for, except any that an order of spins or orbitals brings, so the crystal may be unstable against one.", "The values with spin–orbit coupling rest on a further run, with no atom moved. All the others leave it out.", "The hull is built from a list of measured and predicted phases of these elements, in the same method. Most of those were relaxed by a learned potential and then loosely by DFT, which in a few left the potential's cell as it was.", "In our tests the cohesive energies of 22 transition metals missed by 0.4 eV per atom on average, and a compound carries its elements' errors in proportion.", "A label such as Hf1 counts that element's sites, in the structure's order.", "Our list of phases has no other structure of this formula, so none was compared.", "Its band edges weren't searched for again with spin–orbit coupling, so its gap with that may be too wide. Its two gaps alone don't show whether spin–orbit coupling has inverted the bands.", "With spin–orbit coupling a gap in r²SCAN is usually too narrow, unless the bands are inverted, so it needn't be nearer the real one than the gap without."], "caution": "Some of these results are doubtful; see the notes after them.", "structure": {"cell": {"a": 8.641, "b": 4.32, "c": 12.962, "beta": 109.48}, "sites": [["Hf", "1a", 0, 0, 0], ["Hf", "1a", 0.2497, 0, 0.4994], ["Hf", "1a", 0.4996, 0, 0.0001], ["Hf", "1b", 0.3743, 0.5, 0.2494], ["Zr", "1a", 0.7493, 0, 0.4994], ["Zr", "1b", 0.125, 0.5, 0.75], ["Zr", "1b", 0.6246, 0.5, 0.75], ["Zr", "1b", 0.8746, 0.5, 0.2494], ["Ir", "1a", 0.0632, 0, 0.6242], ["Ir", "1a", 0.3121, 0, 0.1248], ["Ir", "1a", 0.5607, 0, 0.6243], ["Ir", "1a", 0.8117, 0, 0.1237], ["Ir", "1b", 0.1885, 0.5, 0.3749], ["Ir", "1b", 0.4377, 0.5, 0.876], ["Ir", "1b", 0.6854, 0.5, 0.3738], ["Ir", "1b", 0.9379, 0.5, 0.876], ["As", "1a", 0.1254, 0, 0.2496], ["As", "1a", 0.3747, 0, 0.7499], ["As", "1a", 0.6236, 0, 0.2492], ["As", "1a", 0.875, 0, 0.7503], ["As", "1b", 0.0004, 0.5, 0.4996], ["As", "1b", 0.2499, 0.5, 0.0003], ["As", "1b", 0.4987, 0.5, 0.4992], ["As", "1b", 0.7498, 0.5, 0.9998]], "relaxed_in": "r²SCAN", "before_relaxation": {"source": "a calculated one from the Open Quantum Materials Database", "space_group": "Pm", "cell": {"a": 8.696, "b": 4.347, "c": 13.043, "beta": 109.47}, "sites": [["Hf", "1a", 0, 0, 0], ["Hf", "1a", 0.2497, 0, 0.4994], ["Hf", "1a", 0.4995, 0, 0.0001], ["Hf", "1b", 0.3741, 0.5, 0.2494], ["Zr", "1a", 0.7491, 0, 0.4993], ["Zr", "1b", 0.125, 0.5, 0.75], ["Zr", "1b", 0.6245, 0.5, 0.7501], ["Zr", "1b", 0.8746, 0.5, 0.2493], ["Ir", "1a", 0.0635, 0, 0.6239], ["Ir", "1a", 0.3121, 0, 0.1249], ["Ir", "1a", 0.56, 0, 0.624], ["Ir", "1a", 0.8114, 0, 0.1231], ["Ir", "1b", 0.189, 0.5, 0.3752], ["Ir", "1b", 0.4379, 0.5, 0.8765], ["Ir", "1b", 0.6846, 0.5, 0.3734], ["Ir", "1b", 0.938, 0.5, 0.8764], ["As", "1a", 0.1252, 0, 0.2496], ["As", "1a", 0.3746, 0, 0.7498], ["As", "1a", 0.6236, 0, 0.2492], ["As", "1a", 0.8748, 0, 0.7501], ["As", "1b", 0.0002, 0.5, 0.4995], ["As", "1b", 0.2498, 0.5, 0.0002], ["As", "1b", 0.4987, 0.5, 0.4992], ["As", "1b", 0.7496, 0.5, 0.9998]]}}, "values": {"formation_energy_eV_per_atom": -1.032, "energy_above_hull_meV_per_atom": 0, "cohesive_energy_eV_per_atom": 6.37, "band_gap_eV": 0.23, "gap_is_direct": true, "least_direct_gap_eV": 0.23, "density_g_per_cm3": 11.7, "volume_Å3_per_atom": 19.01, "magnetic_order": "none", "formation_energy_with_spin_orbit_eV_per_atom": -1.023, "band_gap_with_spin_orbit_eV": 0.07, "least_direct_gap_with_spin_orbit_eV": 0.07, "dimensions_of_bonding": 3, "is_polar": true, "nearest_neighbours_Å": {"Hf–Ir": 2.63, "Ir–As": 2.63, "Zr–Ir": 2.65}, "neighbours": {"Hf1, Hf2, Hf3 and Hf4": "4 Ir at 2.63 to 2.64 Å and 6 As at 3.04 to 3.06 Å", "Zr1, Zr2, Zr3 and Zr4": "4 Ir at 2.65 to 2.66 Å and 6 As at 3.05 to 3.07 Å", "Ir1, Ir3 and Ir7": "1 Hf at 2.63 to 2.64 Å, 4 As at 2.64 to 2.67 Å and 3 Zr at 2.65 to 2.66 Å [IrAs₄ tetrahedron]", "Ir2": "4 As at 2.64 Å and 4 Hf at 2.64 Å [IrAs₄ tetrahedron]", "Ir4, Ir6 and Ir8": "4 As at 2.64 to 2.66 Å, 2 Hf at 2.64 Å and 2 Zr at 2.65 Å [IrAs₄ tetrahedron]", "Ir5": "4 As (1 at 2.63 and 3 at 2.65 Å), 3 Hf at 2.64 Å and 1 Zr at 2.66 Å [IrAs₄ tetrahedron]", "As1 and As8": "4 Ir at 2.64 to 2.66 Å, 4 Hf at 3.05 to 3.06 Å and 2 Zr at 3.05 to 3.06 Å", "As2 and As5": "4 Ir at 2.64 to 2.67 Å, 4 Zr at 3.05 to 3.06 Å and 2 Hf at 3.05 to 3.06 Å", "As3 and As7": "4 Ir at 2.63 to 2.66 Å, 3 Hf at 3.04 to 3.05 Å and 3 Zr at 3.06 Å", "As4": "4 Ir (2 at 2.65 and 2 at 2.66 Å), 1 Hf at 3.05 Å and 5 Zr (4 at 3.06 and 1 at 3.07 Å)", "As6": "4 Ir at 2.64 Å, 5 Hf (1 at 3.04 and 4 at 3.05 Å) and 1 Zr at 3.06 Å"}, "lowest_mixture_of_other_formulas": [{"formula": "HfIrAs", "space_group": "F-43m", "share_of_atoms": 0.5, "formation_energy_eV_per_atom": -1.0, "structure_is_by_analogy": true}, {"formula": "ZrIrAs", "space_group": "F-43m", "share_of_atoms": 0.5, "formation_energy_eV_per_atom": -1.063, "structure_is_from": "the Materials Project"}], "energy_above_that_mixture_meV_per_atom": 0}, "notes_on_the_results": {"notes": ["With a gap as narrow as this crystal's, r²SCAN can put the wrong valley lowest, as it does in Ge.", "Through their 6 As, Hf1 and Hf3 each share faces with 4 Ir, edges with 6 Hf and 6 Zr, and corners with 5 Hf (Hf–As–Hf 180°), 1 Zr and 12 Ir. Through its 6 As, Hf2 shares faces with 4 Ir, edges with 4 Hf and 8 Zr, and corners with 2 Hf (Hf–As–Hf 180°), 4 Zr and 12 Ir. Through its 6 As, Hf4 shares faces with 4 Ir, edges with 8 Hf and 4 Zr, and corners with 6 Zr and 12 Ir. Through its 6 As, Zr1 shares faces with 4 Ir, edges with 4 Hf and 8 Zr, and corners with 6 Hf and 12 Ir. Through their 6 As, Zr2 and Zr3 each share faces with 4 Ir, edges with 6 Hf and 6 Zr, and corners with 1 Hf, 5 Zr (Zr–As–Zr 180°) and 12 Ir. Through its 6 As, Zr4 shares faces with 4 Ir, edges with 8 Hf and 4 Zr, and corners with 4 Hf, 2 Zr (Zr–As–Zr 180°) and 12 Ir. Through its 4 As, each Ir shares faces with 1 to 4 Hf and 0 to 3 Zr, and corners with 4 to 9 Hf, 3 to 8 Zr and 12 Ir (Ir–As–Ir 109 to 110°).", "The formation energy is relative to hcp Hf, ω-Zr (lower in r²SCAN than its usual form), fcc Ir and black As (not its usual form).", "No moments survive from a start with parallel spins.", "The band gap is direct, at Γ.", "In r²SCAN, a gap as narrow as this crystal's is often half the real one, or less."]}, "run_times": {"relaxation_and_ground_state": ["The learned potential PET-MAD, first guess at the structure, which DFT may not use (24 atoms): 11 s on 4 vCPUs (AMD EPYC).", "r²SCAN single point, 3 runs (24 atoms): from 28 s (24 k-points, light settings) to 63 s (18 k-points, spin-polarised) on 4 vCPUs (AMD EPYC), summing to 2.0 min.", "r²SCAN single point, 3 runs (24 atoms): from 20 s (24 k-points, spin-polarised, light settings) to 39 s (144 k-points) on 16 vCPUs, summing to 97 s.", "r²SCAN relaxation (24 atoms, 48 k-points, 4 steps): 32 s on 16 vCPUs (AMD EPYC).", "r²SCAN single point with band energies, 2 runs (24 atoms, 48 k-points): 25 s (bands at 5 k-points) and 87 s (bands at 116 k-points) on 16 vCPUs (AMD EPYC).", "r²SCAN+SOC single point with band energies (24 atoms, 24 k-points, bands at 13 k-points): 69 s on 16 vCPUs (AMD EPYC).", "Together these used 92 vCPU-minutes."]}}